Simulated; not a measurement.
{"formula": "SnGe2TeSe2", "space_group": "Cmc2_1", "property": "Mössbauer parameters", "of": {"nucleus": "119Sn"}, "method": {"name": "r²SCAN+rVV10", "program": "dft", "known_error": "In our tests its isomer shifts missed 27 measured ones by 0.12 mm/s on average, and its splittings were typically a quarter off, and too large for tin(II)."}, "notes": ["The parameters are for atoms at rest. Velocities are for the γ ray of 23.87 keV. The splitting has the sign of eQVzz, for the excited level's tabulated quadrupole moment Q of −132 mb (Stone, IAEA, INDC(NDS)-0833, 2021).", "The isomer shift is against CaSnO₃ or SnO₂, from the density at the nucleus by a straight line that is fitted to the measured shifts of 27 sites. How well it ranks similar crystals hasn't been tested.", "Spin–orbit coupling is left out, which can move the gradients at and beside Sn and Te. In our tests it moved some heavy elements' by next to nothing, and Bi's in Bi₂Se₃ by over half.", "The remaining notes are on the crystal's structure and ground state.", "Without spin–orbit coupling, a narrow gap in r²SCAN+rVV10 of a compound of Sb, Te, Hg or Tl can be too wide as well as too narrow."], "structure": {"cell": {"a": 17.612, "b": 6.149, "c": 6.105}, "sites": [["Sn", "4a", 0, 0.2483, 0], ["Ge", "8b", 0.1678, 0.2053, 0.4546], ["Te", "4a", 0, 0.2531, 0.5088], ["Se", "8b", 0.1683, 0.2027, 0.0321]], "relaxed_in": "r²SCAN+rVV10", "starting_structure": "a calculated one from the Alexandria database"}, "values": {"sites": {"Sn": {"isomer_shift_mm_per_s": 3.47, "quadrupole_splitting_mm_per_s": -0.5, "Vzz_1e21_V_per_m2": 5.98, "asymmetry": 0.25, "Vzz_axis": "along a (towards a neighbouring Se)"}}}, "ground_state": {"method": "r²SCAN+rVV10", "program": "dft", "energy_above_hull_meV_per_atom": 86, "magnetic_order": "none"}, "notes_on_the_results": {"notes": ["By Löwdin's projections, Sn's valence shell holds 1.85 s and 1.96 p electrons, of which the p orbital along the axis of Vzz holds 0.60 electrons, and the two across it 0.68 each on average. These counts move charge from anions to cations, so they compare only between sites with like neighbours, and to about 0.03 electron. In our tests an imbalance of under 0.2 electron followed the gradient poorly. In a few test crystals an s electron was worth about +3.6 mm/s of shift, and a p electron −0.4."]}, "run_times": {"this_property": ["r²SCAN+rVV10 single point with electric field gradients (12 atoms, 144 k-points): 44 s on 4 vCPUs (AMD EPYC).", "r²SCAN+rVV10 single point (12 atoms, 144 k-points): 59 s on 4 vCPUs (AMD EPYC).", "Together these used 6.9 vCPU-minutes."]}}